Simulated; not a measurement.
{"material": "A free film of antipolar orthorhombic (Pbca) Hf0.5Zr0.5O2 with (100) faces, 8 layers of cations thick, at its crystal's own lattice, bare", "series": ["A free film of Hf0.5Zr0.5O2 with faces that come from the fluorite cube's {100}, 8 layers of cations thick, at its crystal's own lattice, bare. What changes is the phase and its face.", "A free film of antipolar orthorhombic (Pbca) Hf0.5Zr0.5O2 with (100) faces, at its crystal's own lattice, bare. What changes is the thickness.", "A free film of a compound in the phase antipolar orthorhombic (Pbca) with (100) faces, 8 layers of cations thick, at its crystal's own lattice, bare. What changes is the compound."], "method": "Plane-wave PAW DFT in VASP 6.6.1, with static nuclei and a 600 eV cutoff, on a neutral periodic film of Zr8Hf8O32 with 14 Å of vacuum and a dipole correction. It was cut from the crystal's r²SCAN+rVV10 structure (indexed on a cell of 10.023, 5.238 and 5.063 Å at 90.0°, 90.0° and 90.0°), with a face of 5.063 × 5.238 Å at 90.0°. Hf and Zr fill alternate planes, which cross the film. Energies are on a 2×2 k-mesh that is shifted off Γ. Levels are on a 2×2 one with Γ, which can miss a band's edge, and so are HSE06's energies, as differences from r²SCAN+rVV10's. One-shot HSE06 is HSE06's energy and levels on r²SCAN+rVV10's orbitals, without self-consistency. There is no vibrational energy, substrate or electrode. The learned potential PET-MAD, with an electrostatic term of ours, relaxed 162 arrangements of a face on 1 cut between the layers of cations, with the inside held, and then 28 whole films. It also relaxed 24 starts made from the forms that like films take at another thickness or strain, in a smaller cell or in a like compound, or from its own with Hf and Zr exchanged. With steps from PET-MAD, r²SCAN+rVV10 relaxed 2 structures, and this is the lowest that keeps the phase. The others ended +0.13 eV from it. No larger cell was searched, and no other phase unless this film or a like one fell into it. Every atom was free, with no symmetry. The other functionals' values are single points on that structure and on its crystal's. By our own marks, a film keeps its phase if at most a twentieth of its middle layers' bonds break, as few are new, and as vectors they lie within 0.35 Å of the crystal's on average. A bond that moves by over 1.2 Å counts as broken.", "known_errors": ["r²SCAN+rVV10's bare surface energies, as means over Wulff shapes, against 17 measured on oxides, nearly all by calorimetry on powders: 28% off on average (our mark is 25%), and 7 are too large in size; the changes between them are 79% off (mark 50%), and 37 of 49 go the right way. This missed our marks. The measurements disagree too: monoclinic ZrO2 has 3.45 J/m² by its heat of solution (Radha et al., 2009), and 1.93 by that of adsorbing water (Drazin and Castro, 2015).", "r²SCAN+rVV10's shifts of the outer atoms, against 18 from diffraction on TiO2, Al2O3, MgO and ZnO: 64% off on average (our mark is 40%), and 12 are too large in size; 16 of 18 have the right sign. This missed our marks.", "The crystals' ionisation energies in HSE06, one-shot or self-consistent, against 9 from photoemission on oxides and GaN: 7% off on average (our mark is 10%), and 3 are too large in size; the changes between them are 71% off (mark 50%), and 24 of 27 go the right way. This missed our marks.", "A search with twice the effort, from another seed, found a lower form, by over 0.02 J/m², in 0 of 40 bare films that keep their phase. The largest gain was 0.00 J/m², or 0% of their mean surface energy.", "The records give the forms so found, but a film with no such start may have missed as much.", "In PBEsol, Quantum ESPRESSO's energies for each area differ from VASP's by 1.1% on average, in 82 of our bare films.", "On average over the 306 of our bare Hf0.5Zr0.5O2 films that had both, one-shot HSE06 differs from self-consistent HSE06 by 0.2% in the energy for each area, +0.05 eV (+0.6%) in the ionisation energy and +0.13 eV (+2.4%) in the gap."], "thickness_at_the_crystal's_density_nm": 2.0, "r²SCAN+rVV10_phase": "Of the 68 bonds that its middle has as cut, it has broken 0, and it has made 0 new. As vectors they lie 0.02 Å from the crystal's. The coordination there is 6.9. So it keeps its phase.", "energies": {"about": "The film's energy over that of its crystal, for the area of its two faces, so it's their mean.", "surface_energy_J_per_m2": {"r²SCAN+rVV10": 2.233, "r²SCAN": 1.983, "PBEsol": 1.829, "LDA": 2.052, "one-shot HSE06": 1.846, "HSE06": 1.841, "spread_as_percent_of_the_main_value": 18}, "the_compound's_usual_phase": "monoclinic (P2₁/c)", "the_film's_energy_over_that_phase's_crystal_meV_per_cation": {"r²SCAN+rVV10": 483.7, "r²SCAN": 451.3, "PBEsol": 419.3, "LDA": 451.4, "one-shot HSE06": 436.8, "HSE06": 436.4}, "its_own_crystal's_part_of_that_meV_per_cation": {"r²SCAN+rVV10": 21.6, "r²SCAN": 40.9, "PBEsol": 40.9, "LDA": 26.8, "one-shot HSE06": 54.8, "HSE06": 55.4}}, "r²SCAN+rVV10_stress": {"about": "The film's stress beyond its crystal's, as the mean of its two faces. It's positive where a face would shrink, and x is along the cell's first axis.", "surface_stress_N_per_m": {"xx": -2.35, "yy": 0.77, "xy": -0.11}}, "levels_eV": {"the_top's_vacuum_over_the_bottom's": {"r²SCAN+rVV10": 0.0, "r²SCAN": 0.0, "PBEsol": 0.0, "LDA": 0.0, "HSE06": 0.0}, "about_the_edges": "Against the vacuum beside each face. The film's own edges are its last filled and first empty levels, wherever in the film they lie. The crystal's edges are those of the bulk, placed by the mean potential at the middle layers' cations, so they leave out surface states and confinement.", "the_film's_own_edges": {"r²SCAN+rVV10": {"top": {"ionisation_energy": 7.4, "electron_affinity": 3.28}, "bottom": {"ionisation_energy": 7.4, "electron_affinity": 3.28}, "gap": 4.12}, "one-shot HSE06": {"top": {"ionisation_energy": 8.15, "electron_affinity": 2.82}, "bottom": {"ionisation_energy": 8.15, "electron_affinity": 2.81}, "gap": 5.33}, "HSE06": {"top": {"ionisation_energy": 8.12, "electron_affinity": 2.9}, "bottom": {"ionisation_energy": 8.12, "electron_affinity": 2.9}, "gap": 5.22}}, "the_crystal's_edges": {"r²SCAN+rVV10": {"top": {"ionisation_energy": 7.82, "electron_affinity": 3.35}, "bottom": {"ionisation_energy": 7.82, "electron_affinity": 3.34}, "gap": 4.48}, "one-shot HSE06": {"top": {"ionisation_energy": 8.58, "electron_affinity": 2.87}, "bottom": {"ionisation_energy": 8.58, "electron_affinity": 2.87}, "gap": 5.71}, "HSE06": {"top": {"ionisation_energy": 8.58, "electron_affinity": 2.96}, "bottom": {"ionisation_energy": 8.57, "electron_affinity": 2.96}, "gap": 5.62}}}, "r²SCAN+rVV10_structure": {"about": "Coordinations are Hoppe's effective ones, with their weighted bond lengths. An anion's charge is Bader's, with its hydrogens'. A face's anions are those down to 1.2 Å under its outer layer of cations.", "space_group_within_0.05_A": "Pc", "its_cut_leaves_two_like_faces": true, "the_crystal": {"coordination": 6.9, "bond_A": 2.141, "bader_charge_e": 2.67, "anions": ["8 O on 3 cations at 2.11 Å, -1.33 e", "8 O on 4 cations at 2.18 Å, -1.34 e"]}, "layers_of_cations_from_the_top": {"coordination": [5.4, 6.8, 6.9, 6.9, 6.9, 6.9, 6.8, 5.4], "bond_A": [2.08, 2.137, 2.144, 2.141, 2.141, 2.144, 2.137, 2.08], "bader_charge_e": [2.58, 2.66, 2.67, 2.67, 2.67, 2.67, 2.66, 2.58]}, "spacings_between_them_A": [2.264, 2.703, 2.311, 2.7, 2.311, 2.703, 2.264], "their_changes_from_the_crystal's_percent": [-2.1, 0.2, -0.1, 0.0, -0.1, 0.2, -2.1], "each_face's_anions_and_any_foreign_ones_inside": {"top": ["2 O on 2 cations at 1.98 Å, -1.23 e", "2 O on 4 cations at 2.22 Å, -1.37 e"], "bottom": ["2 O on 2 cations at 1.98 Å, -1.23 e", "2 O on 4 cations at 2.22 Å, -1.37 e"]}, "cell_A": [[5.063, 0.0, 0.0], [0.0, 5.238, 0.0], [0.0, 0.0, 33.2]], "fractional_positions": {"O": "0.4026 0.1557 0.7898; 0.9044 0.3478 0.7895; 0.4877 0.7243 0.7351; 0.9913 0.7644 0.7350; 0.0022 0.2408 0.7168; 0.4999 0.2470 0.7168; 0.6199 0.8723 0.6635; 0.1235 0.6230 0.6629; 0.1276 0.1205 0.6389; 0.6249 0.3751 0.6381; 0.4914 0.7557 0.5825; 0.9950 0.7316 0.5824; 0.4955 0.2328 0.5685; 0.9991 0.2547 0.5684; 0.8667 0.8742 0.5127; 0.3643 0.6229 0.5118; 0.3644 0.1229 0.4882; 0.8668 0.3742 0.4873; 0.9992 0.7547 0.4316; 0.4956 0.7327 0.4315; 0.9951 0.2315 0.4176; 0.4915 0.2556 0.4175; 0.6250 0.8751 0.3619; 0.1277 0.6204 0.3611; 0.1237 0.1229 0.3371; 0.6201 0.3722 0.3364; 0.5000 0.7469 0.2832; 0.0023 0.7407 0.2832; 0.9914 0.2643 0.2649; 0.4878 0.2242 0.2649; 0.9044 0.8477 0.2105; 0.4026 0.6555 0.2102", "Zr": "0.7314 0.0631 0.7613; 0.7458 0.5385 0.6915; 0.7496 0.0303 0.6104; 0.7411 0.5290 0.5405; 0.7411 0.0290 0.4595; 0.7497 0.5303 0.3896; 0.7459 0.0384 0.3085; 0.7315 0.5630 0.2387", "Hf": "0.2302 0.4331 0.7585; 0.2472 0.9511 0.6919; 0.2501 0.4572 0.6102; 0.2407 0.9584 0.5408; 0.2407 0.4584 0.4592; 0.2502 0.9571 0.3898; 0.2473 0.4510 0.3081; 0.2303 0.9330 0.2415"}}, "run_times": ["a crystal's r²SCAN+rVV10 relaxation in VASP, with steps from PET-MAD, 2 runs (12 to 24 atoms): 255 to 776 s each on 16 vCPUs (AMD EPYC).", "a search of the faces with the learned potential PET-MAD, 2 runs (48 atoms): 159 to 271 s each on 16 vCPUs (AMD EPYC).", "a film's r²SCAN+rVV10 relaxation in VASP, with steps from PET-MAD, 2 runs (48 atoms): 705 to 832 s each on 16 vCPUs (AMD EPYC, Intel Xeon).", "relaxations with the learned potential PET-MAD, 3 runs (48 atoms): 40 to 63 s each on 8 vCPUs (AMD EPYC).", "a film's single points in VASP, in r²SCAN+rVV10, r²SCAN, PBEsol and the LDA, with Bader's charges by critic2 (48 atoms): 1,398 s on 16 vCPUs (AMD EPYC).", "a film's one-shot HSE06 single point in VASP, after one in r²SCAN+rVV10 (48 atoms): 481 s on 16 vCPUs (Intel Xeon).", "a film's HSE06 single point in VASP, after one in r²SCAN+rVV10 (48 atoms): 3,779 s on 32 vCPUs (Intel Xeon).", "a crystal's single points in VASP, in r²SCAN+rVV10, r²SCAN, PBEsol and the LDA, with Bader's charges by critic2 (24 atoms): 262 s on 8 vCPUs (Intel Xeon).", "a crystal's one-shot HSE06 single point in VASP, after one in r²SCAN+rVV10, 2 runs (24 atoms): 183 to 281 s each on 16 vCPUs (AMD EPYC, Intel Xeon).", "a crystal's HSE06 single point in VASP, after one in r²SCAN+rVV10, 3 runs (12 to 24 atoms): 929 to 4,930 s each on 32 vCPUs (AMD EPYC).", "a crystal's single points in VASP, in r²SCAN+rVV10, r²SCAN, PBEsol and the LDA, with Bader's charges by critic2, 2 runs (12 to 24 atoms): 322 to 505 s each on 16 vCPUs (AMD EPYC).", "a crystal's one-shot HSE06 single point in VASP, after one in r²SCAN+rVV10 (12 atoms): 210 s on 8 vCPUs (AMD EPYC)."]}